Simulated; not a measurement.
{"formula": "K2ErBiTe4", "space_group": "P2/m", "property": "refractive index and optical absorption", "method": {"name": "r²SCAN+rVV10 by independent particles, moved to HSE06's gap, without excitons, local fields, phonons or spin–orbit coupling", "program": "Our DFT code (and our DFT code for the ground state's spin–orbit coupling)", "known_error": "We have no test with 4f electrons held in the core, and in our tests on 54 other crystals with direct gaps over 1.2 eV, it missed the refractive index measured below the gap by 3% on average."}, "notes": ["If p, d or f levels of Bi and Te form a band edge, spin–orbit coupling mixes them, which can shrink the spread between polarisations. The 4f electrons of Er are held in the core, so every transition from or to them is missing, and the real crystal can absorb light below these onsets.", "The onsets share the error of HSE06's gap. In our tests on 56 compounds of Tl, Pb or Bi, HSE06 without spin–orbit coupling missed the measured gap by 0.5 eV on average, and was usually too wide.", "Coordinates of k are in the reciprocal axes of the conventional cell.", "The remaining notes are on the crystal's structure and ground state.", "Er is calculated as trivalent, with its 4f electrons held in the core, so their moment and levels are left out. Its PAW file is pslibrary's, regenerated with an added f projector that was set by agreement with VASP.", "Without spin–orbit coupling, the gap in r²SCAN+rVV10 of a compound of Pb, Bi or Po can be far wider than the real one, as it is in PbTe and Bi₂Te₃.", "With spin–orbit coupling a gap in r²SCAN+rVV10 is usually too narrow, so it needn't be nearer the real one than the gap without."], "structure": {"cell": {"a": 7.802, "b": 4.472, "c": 8.506, "beta": 107.55}, "sites": [["K", "1a", 0, 0, 0], ["K", "1e", 0.5, 0.5, 0], ["Er", "1f", 0, 0.5, 0.5], ["Bi", "1g", 0.5, 0, 0.5], ["Te", "2m", 0.2306, 0, 0.7099], ["Te", "2n", 0.2554, 0.5, 0.2868]], "relaxed_in": "r²SCAN+rVV10", "starting_structure": "a calculated one from the Alexandria database"}, "values": {"refractive_index_at_long_wavelengths": 2.87, "electronic_permittivity": 8.28, "refractive_index_at_589_nm": 3.44, "refractive_index_at_589_nm_by_polarisation": {"nearly perpendicular to the ab plane": 3.0, "at 4° from a": 3.63, "along b": 3.69}, "birefringence_at_long_wavelengths": 0.309, "birefringence_at_589_nm": 0.692, "abbe_number": null, "onset_of_direct_absorption_at_1_per_μm_eV": 2.28, "onset_above_band_gap_eV": 0.06, "onset_of_direct_absorption_at_10_per_μm_eV": 2.63, "direct_absorption_at_589_nm_per_μm": 0, "efficiency_of_an_ideal_solar_cell_0.5_μm_thick_by_direct_absorption_percent": 16.2}, "ground_state": {"method": "r²SCAN+rVV10", "program": "Our DFT code, and our DFT code for spin–orbit coupling", "energy_above_hull_meV_per_atom": 4, "magnetic_order_without_4f_moments": "none"}, "notes_on_the_results": {"notes": ["Every transition is moved up by 0.25 eV, which makes the least direct gap 2.24 eV, as in HSE06. That is also its band gap, to within 0.02 eV.", "The transition across r²SCAN+rVV10's least direct gap, at the zone-boundary point k = (0.5, 0, 0), is allowed: its Kane energy 2|p|²/m is 4.84 eV, as a mean over polarisations. That is summed over the 2 transitions within about 0.03 eV of the lowest.", "Some polarisation reaches 1 per μm at 2.26 eV, and at 2.60 eV all of them do, a spread of 0.34 eV. The first polarisation lies along b and the last at 5° from c, 90° apart.", "Up to 9 eV, the mean ε₂, smoothed by 0.1 eV, has peaks of 17 at 3.1 eV and 15 at 3.6 eV.", "The mean index rises by 0.8219 from 656 to 486 nm, for an Abbe number of 3.0, which doesn't count, since the crystal absorbs at or near those wavelengths.", "The mean indices, the absorption, its onsets and the efficiency are from n and k averaged over the three principal polarisations, whose permittivities are the eigenvalues of the complex tensor. The electronic permittivity is the mean of those eigenvalues in the static limit, and so needn't be the mean index squared.", "Sunlight (AM1.5G) offers 10.1 mA/cm² above the band gap of 2.23 eV, of which a film 500 nm thick on a mirror, with no reflection at its front, absorbs 9.1. With only the radiative loss of a perfect absorber with that gap, a film's efficiency would be 16.2%.", "Spin–orbit coupling, which is left out, narrows the least direct gap by an estimated 0.71 eV, and may move the onsets by as much. The absorption at 589 nm could then be much stronger. A solar cell's efficiency could be far from this one. That estimate is from r²SCAN's gaps with and without the coupling, in our DFT code.", "The remaining notes are on the crystal's structure and ground state.", "The earlier builds can't add it with PAW files that hold 4f electrons in the core. The two runs' gaps are 1.21 eV with the coupling and 1.93 eV without it, and the gap that is given adds that change to the ground state's own."]}, "run_times": {"this_property": ["Our DFT code, HSE06 single point with band energies (8 atoms, 45 k-points, bands at 8 k-points): 3.8 min on 16 vCPUs (Intel Xeon).", "Our DFT code, r²SCAN+rVV10 single point with independent-particle optics (8 atoms, 60 k-points, 30-point k-mesh for the optics, 108 bands, k·p interpolation between the k-points): 96 s on 4 vCPUs (Intel Xeon).", "Our DFT code, r²SCAN+rVV10 single point with independent-particle optics (8 atoms, 60 k-points, 1 k-point for the optics, 22 empty bands): 47 s on 4 vCPUs (Intel Xeon).", "Together these used 70 vCPU-minutes."]}}